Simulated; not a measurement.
{"formula": "Ag2ZnF4", "space_group": "Pbam", "property": "Bader charges", "method": {"name": "r²SCAN, with Bader's analysis of the density", "program": "our DFT code", "known_error": "In our tests on over 100 crystals, our DFT code's and VASP's mean charges of an element differed by 0.01 e in the median, and by about 0.3 e at most, in perchlorates, where our DFT code's match a calculation with all the electrons."}, "notes": ["A Bader charge is not an oxidation state: in a salt it's usually smaller, and in an alloy it also counts how the atoms share the space.", "Our own script averages the atoms' charges, and gives any maximum of the density on a bond between two like atoms of a non-metal or metalloid to those atoms.", "The remaining notes are on the crystal's structure and ground state.", "r²SCAN puts Cu's and Ag's filled d levels too high, so such a compound's gap is typically 1 to 2 eV too narrow, and can close."], "structure": {"cell": {"a": 6.201, "b": 9.509, "c": 3.115}, "sites": [["Ag", "4g", 0.0485, 0.343, 0], ["Zn", "2b", 0, 0, 0.5], ["F", "4g", 0.1947, 0.0622, 0], ["F", "4h", 0.15, 0.8157, 0.5]], "relaxed_in": "r²SCAN", "starting_structure": "a calculated one from the Open Quantum Materials Database"}, "values": {"mean_charges_e": {"Ag": 0.76, "Zn": 1.5, "F": -0.76}, "mean_basin_volumes_Å3": {"Ag": 17.8, "Zn": 8.5, "F": 12.0}}, "ground_state": {"method": "r²SCAN", "program": "our DFT code", "energy_above_hull_meV_per_atom": 0, "magnetic_order": "none"}, "run_times": {"this_property": ["Our DFT code, r²SCAN single point with Bader charges (14 atoms, 216 k-points): 18 s on 4 vCPUs (AMD EPYC)."]}}